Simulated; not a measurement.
{"material": "amorphous Al₄₃Hf₂₆La₁₇Sc₁₄ oxide", "family": "amorphous high-κ oxides", "design": {"base": "Al", "second": "Hf", "second_percent": 26, "third": "Sc", "third_percent": 14, "fourth": "La", "fourth_percent": 17, "nitrogen": 0}, "nominal_atomic_percent": {"Al": 16.35, "Hf": 9.89, "La": 6.46, "O": 61.98, "Sc": 5.32}, "method": "The learned potential PET-MAD-S 1.6 cooled 6 melts of about 100 atoms (starting temperature 4200 to 4500 K) at 91 to 98 K/ps, with its pressure corrected to DFT's, to 45% of their starting temperature, and then to 300 K in a few ps. r²SCAN+rVV10 then relaxed each glass's atoms and volume at 0 K. Springs kept the hot anions from pairing. So fast a quench leaves more disorder than a real glass has, and the composition may really crystallise or unmix. VASP then calculated the cells in r²SCAN+rVV10 at one k-point, without spin. A cell counts as relaxed if no force is over 0.15 eV/Å. A learned potential proposes how the ions follow a strain or a field, and directions in which it slides are pinned. That can leave one cell's modulus a fifth too high. The moduli are Voigt's averages, an upper bound. Neighbours are counted within 1.32 times the cation's usual distance to its three nearest anions, and their means are over the cations. The mean bond length averages each kind of bond's median. The formation energy is from the elements' crystals and molecules, whose runs had their own cutoff and k-meshes, with no correction. The electrons' responses are plain r²SCAN's. The spectrum is of independent electrons on a finer mesh, with the empty bands raised by HSE06's shift. Tauc's line is fitted where α is 30,000 to 200,000 per cm, and no gap is given where it ends well below the cells' lowest transitions. The index is at 633 nm, from ε∞ in a finite field, with that spectrum's dispersion.", "check_against_measurements": {"summary": "Against measurements on dense films and bulk glasses of oxides and oxynitrides, this method's mean error, and its root-mean-square error in a change, were: density 1% low and 5% (45 cases); Young's modulus 18% low and 21% (29 cases); index 1% high and 3% (34 cases); dielectric constant κ 3% low and 37% (76 cases); Tauc gap 13% low and 23% (31 cases, and 1 with no value). Over amorphous materials of all sorts, they were 1% high and 2% for 50 bond lengths, and 1% high and 13% for 53 coordination numbers. No formation energy or thermal conductivity was compared.", "properties": {"density": {"bar": "met", "least_change_taken_as_resolved": "12%"}, "Young's modulus": {"bar": "missed, with an error in a change of 21% (23% among films), against a bar of 11% and 64% for predicting no change", "least_change_taken_as_resolved": "26%"}, "refractive index": {"bar": "missed, with an error in a change of 4.1% among films, against a bar of 3.5% and 19% for predicting no change", "least_change_taken_as_resolved": "7%"}, "dielectric constant κ": {"bar": "missed, with an error in a change of 37% (45% among films), against a bar of 15% and 90% for predicting no change", "least_change_taken_as_resolved": "57%"}, "Tauc gap": {"bar": "missed, with an error in a change of 23%, against a bar of 9% and 39% for predicting no change", "least_change_taken_as_resolved": "26%"}, "mean bond length": {"bar": "missed, with an error in a change of 2.7% among films, against a bar of 2% and 22% for predicting no change", "least_change_taken_as_resolved": "4%"}, "mean coordination number": {"bar": "missed, with an error in a change of 13% (15% among films), against a bar of 10% and 69% for predicting no change", "least_change_taken_as_resolved": "17%"}}}, "density_g_per_cm3": {"mean": 5.775, "standard_error": 0.067, "cells": 6}, "youngs_modulus_gpa": {"mean": 124.512, "standard_error": 5.029, "cells": 6}, "refractive_index": {"mean": 1.937, "standard_error": 0.004, "cells": 4}, "static_dielectric_constant": {"mean": 16.667, "standard_error": 0.286, "cells": 4}, "tauc_gap_ev": {"mean": 5.686, "standard_error": 0.036, "cells": 4}, "mean_coordination": {"mean": 5.63, "standard_error": 0.059, "cells": 6}, "mean_bond_length_angstrom": {"mean": 2.085, "standard_error": 0.01, "cells": 6}, "formation_energy_ev_per_atom": {"mean": -3.547, "standard_error": 0.004, "cells": 6}, "reuss_lower_bound_on_youngs_modulus_gpa": 110.008, "neighbours": {"Al": {"O": {"number": 4.48, "median_distance_angstrom": 1.792}}, "Hf": {"O": {"number": 6.254, "median_distance_angstrom": 2.102}}, "La": {"O": {"number": 7.289, "median_distance_angstrom": 2.512}}, "O": {"Al": {"number": 1.186, "median_distance_angstrom": 1.792}, "Hf": {"number": 0.997, "median_distance_angstrom": 2.102}, "La": {"number": 0.749, "median_distance_angstrom": 2.512}, "Sc": {"number": 0.522, "median_distance_angstrom": 2.108}}, "Sc": {"O": {"number": 6.031, "median_distance_angstrom": 2.108}}}, "spectrum": {"note": "Near and below the gap it includes the defect states that so fast a quench leaves.", "photon_energy_ev": [4.7, 5.2, 5.7, 6.2, 6.7, 7.2, 7.7, 8.2, 8.7], "epsilon_2": [0.0, 0.006, 0.059, 0.315, 1.134, 2.311, 3.238, 3.764, 4.157]}, "notes_on_the_results": {"remarks": ["HSE06's highest filled and lowest empty levels at Γ, which may be a defect's, lie 5.19, 5.52, 5.46, 5.17 eV apart in the cells. It puts the six levels on each side of the gap 1.24 eV further apart, on average, than r²SCAN does.", "Tauc's line is fitted to the cells' mean r²SCAN spectrum of independent electrons, raised by that much, where α is 30,000 to 200,000 cm⁻¹. α first reaches 10,000 cm⁻¹ at 5.80 eV and 100,000 cm⁻¹ at 6.55 eV.", "The cells' own indices are 1.947, 1.934, 1.928, 1.939, and those cells' mean density is 5.866 g/cm³."]}, "run_times": ["melt and quench on the learned potential PET-MAD-S 1.6 (with VASP's single points, to correct its pressure), 6 runs (97 to 100 atoms): 4,171 to 9,650 s each on 4 vCPUs (AMD EPYC, Intel Xeon).", "r²SCAN+rVV10 relaxation in VASP, 6 runs (97 to 100 atoms): 288 to 679 s each on 16 vCPUs (AMD EPYC, Intel Xeon).", "r²SCAN response to a field in VASP, 4 runs (100 atoms): 1,803 to 3,723 s each on 16 vCPUs (AMD EPYC, Intel Xeon).", "r²SCAN response to a field in VASP (again, by damped steps, as the Born charges had missed their sum rule) (100 atoms): 3,499 s on 16 vCPUs (AMD EPYC).", "r²SCAN+rVV10 force constants in VASP, 4 runs (100 atoms): 659 to 1,227 s each on 16 vCPUs (AMD EPYC, Intel Xeon).", "r²SCAN+rVV10 elastic constants in VASP, 6 runs (97 to 100 atoms): 1,225 to 2,346 s each on 16 vCPUs (AMD EPYC, Intel Xeon).", "HSE06 levels in VASP, 4 runs (100 atoms): 306 to 468 s each on 16 vCPUs (AMD EPYC).", "r²SCAN optical spectrum in VASP, 4 runs (100 atoms): 698 to 942 s each on 16 vCPUs (AMD EPYC, Intel Xeon)."]}